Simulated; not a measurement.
{"formula": "YbVO4", "space_group": "I4_1/amd", "property": "a calculation that gave no result", "of": "the optical frequencies, with the atoms that move in each", "method": {"name": "lattice dynamics at Γ, starting from the crystal as relaxed in r²SCAN0", "program": "Our DFT code and perhaps", "in_general": "The harmonic frequencies at the zone centre of the primitive cell are calculated in the ground state's own method and magnetic order, for a metal or an insulator. They leave out the longitudinal shift, anharmonicity and the rest of the zone, so they can't show that a crystal is stable. Against 15 or more crystals' measurements, r²SCAN's and HSE06's highest frequency was typically 2 or 3% off, more if soft. Our DFT code gives the force constants, or VASP the forces on displaced atoms, from which our own scripts take them. The scripts impose the crystal's symmetry and the acoustic sum rule, and find the modes."}, "notes": ["Its times may leave out other runs that it had begun."], "structure": {"origin_choice": 2, "cell": {"a": 7.009, "c": 6.206}, "sites": [["Yb", "4a", 0, 0.75, 0.125], ["V", "4b", 0, 0.25, 0.375], ["O", "16h", 0, 0.0648, 0.2012]], "relaxed_in": "r²SCAN0", "starting_structure": "a calculated one from the Materials Project"}, "notes_on_the_results": {"notes": ["It was stopped before it finished."]}, "run_times": {"this_calculation": ["Our DFT code, r²SCAN0 finite-difference Γ-point phonons with their ground state, with its SCF unconverged (24 atoms, 16 k-points, spin-polarised): 1.8 h on 32 vCPUs (AMD EPYC).", "Our DFT code, r²SCAN0 finite-difference Γ-point phonons with their ground state, unfinished (24 atoms, 16 k-points, spin-polarised): 10 h on 32 vCPUs (AMD EPYC).", "Together these used 377 vCPU-hours."]}}